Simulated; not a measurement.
{"formula": "Mg3MoO6", "space_group": "R-3", "property": "band gap", "method": {"name": "HSE06, without phonons or spin–orbit coupling, but for the values that name the coupling", "program": "dft", "known_error": "In our tests on 25 oxides of early transition metals to which it gave 2 to 4 eV, HSE06 missed the measured gap, mostly an edge of absorption, by 0.4 eV on average, and was usually too wide."}, "notes": ["HSE06's band edges were sought on its k-mesh, at points where the ground state's bands lie at or near their edges, and where its own levels pointed to a narrower gap. So a place that symmetry doesn't fix is usually taken from those bands, and is only rough.", "Coordinates of k are in the reciprocal axes of the conventional cell."], "caution": "The crystal's structure or ground state is in some doubt; see the notes after the results.", "structure": {"cell": {"a": 8.607, "c": 10.115}, "sites": [["Mg", "18f", 0.0429, 0.2701, 0.2063], ["Mo", "3a", 0, 0, 0], ["Mo", "3b", 0, 0, 0.5], ["O", "18f", 0.0214, 0.1865, 0.8861], ["O", "18f", 0.0241, 0.1975, 0.3971]], "relaxed_in": "r²SCAN", "starting_structure": "a calculated one from the Alexandria database"}, "values": {"band_gap_eV": 3.82, "gap_type": "indirect", "valence_top_at": "zone-boundary point k = (0, 1, 0.5)", "conduction_bottom_at": "zone-boundary point k = (0.5, 0.5, 0)", "least_direct_gap_eV": 3.94, "least_direct_gap_at": "near k = (0, 0, 1.1)", "band_gap_with_spin_orbit_eV": 3.81}, "ground_state": {"method": "r²SCAN", "program": "dft", "energy_above_hull_meV_per_atom": 61, "band_gap_eV": 2.81, "magnetic_order": "none"}, "notes_on_the_results": {"notes": ["The gap with spin–orbit coupling is HSE06's, less the 0.01 eV that the coupling takes from the gap in r²SCAN on this structure.", "The remaining notes are on the crystal's structure and ground state.", "Another structure of this formula, one from Alexandria in space group R3, lies 17 meV per atom below the crystal."]}, "run_times": {"this_property": ["HSE06 single point with band energies (20 atoms, 54 k-points, bands at 4 k-points): 30 s on 16 vCPUs (AMD EPYC).", "r²SCAN+SOC single point with band energies (20 atoms, 54 k-points, with a search for the band edges over many further k-points): 11 s on 16 vCPUs (AMD EPYC).", "Together these used 11 vCPU-minutes.", "Of these, the runs added for a study of the band edges with spin–orbit coupling (methods run: r²SCAN+SOC) used 2.9 vCPU-minutes.", "A calculation may also rest on runs that weren't added for it."]}}